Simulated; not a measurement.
{"formula": "LiBeP", "space_group": "P4/nmm", "property": "self-trapping of a carrier as a small polaron", "of": {"carrier": "electron"}, "method": {"name": "r²SCAN supercell at one k-point, searched from several distortions in PBEsol, with the carrier's self-interaction avoided by taking its energy from an orbital of the distorted, neutral cell and its forces from a run with a twentieth of it", "program": "VASP 6.6.1, with our DFT code for the permittivities", "known_error": "In 34 cases in oxides and halides, of which only three were free holes, it agreed with measurement on whether a carrier traps itself."}, "notes": ["A starting distortion around a single atom was calculated for Be and Li, and for no other element.", "The remaining notes are on the crystal's structure and ground state.", "The gap in r²SCAN is typically 20 to 30% too narrow, by our tests."], "structure": {"origin_choice": 2, "cell": {"a": 3.608, "c": 6.003}, "sites": [["Li", "2c", 0.25, 0.25, 0.3535], ["Be", "2a", 0.75, 0.25, 0], ["P", "2c", 0.25, 0.25, 0.783]], "relaxed_in": "r²SCAN", "starting_structure": "a measured one from the Crystallography Open Database"}, "values": {"trapping_energy_eV": 0.0}, "ground_state": {"method": "r²SCAN", "program": "our DFT code", "energy_above_hull_meV_per_atom": 0, "magnetic_order": "none"}, "notes_on_the_results": {"notes": ["The supercell has 60 atoms, and its images lie 10.1 Å apart. In that cell, at one mean-value k-point, away from Γ, VASP relaxed three starting distortions with PBEsol, in which none bound the electron, and then the likeliest of them with r²SCAN. In r²SCAN, at that k-point, the undistorted cell's lowest empty orbital is 46% on Be, 40% on Li and 14% on P, counting only what lies within spheres about the atoms, which would miss much of it if it is s-like.", "No self-trapped electron was found. From the likeliest starting structure it spread too far to count as localised in both functionals, even when the forces that it exerts on the atoms were artificially increased. So the trapping energy is given as 0. A large polaron, wider than the cell, isn't ruled out."]}, "run_times": {"this_property": ["Our DFT code, r²SCAN single point (6 atoms, 128 k-points): 7 s on 4 vCPUs (Intel Xeon Platinum 8259CL).", "Our DFT code, r²SCAN DFPT Γ-point phonons, permittivity and Born charges with their ground state (6 atoms, 192 k-points, 600-point k-mesh for the density and further k-points of its own for the field's response): 35 s on 4 vCPUs (AMD EPYC)."]}}